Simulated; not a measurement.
{"formula": "La2Y2Mg", "space_group": "C2/m", "property": "plasma frequency and Fermi velocity", "method": {"name": "r²SCAN", "program": "The DFT code and BoltzTraP2 26.3.1", "known_error": "In our tests on 28 metals, its plasma frequencies missed the measured ones by 13% in the median and were mostly too high, most of all in the magnets Fe and FeSn, at 1.7 and 2.6 times the measured."}, "notes": ["BoltzTraP2 interpolated the bands from 2714 irreducible k-points. The sums over the Fermi surface are at 300 K, without spin–orbit coupling. The plasma frequency is Drude's, unscreened. All electrons are taken to have one mean free path λ, which isn't calculated. Correlations that make electrons heavier are left out."], "structure": {"cell": {"a": 16.593, "b": 5.786, "c": 3.556, "beta": 102.07}, "sites": [["La", "4i", 0.3929, 0, 0.1716], ["Y", "4i", 0.193, 0, 0.4863], ["Mg", "2a", 0, 0, 0]], "relaxed_in": "r²SCAN", "starting_structure": "a calculated one from the Alexandria database"}, "values": {"plasma_frequency_eV": 2.87, "rms_fermi_velocity_1e5_m_per_s": 3.22, "resistivity_times_mean_free_path_1e-16_ohm_m2": 20.2, "lowest_plasma_frequency_eV": 2.52, "highest_plasma_frequency_eV": 3.23, "resistivity_times_mean_free_path_along_best_axis_1e-16_ohm_m2": 16.5, "resistivity_times_mean_free_path_along_worst_axis_1e-16_ohm_m2": 25.8}, "ground_state": {"method": "r²SCAN", "program": "dft", "energy_above_hull_meV_per_atom": 90, "magnetic_order": "none"}, "notes_on_the_results": {"notes": ["The plasma frequency is 3.23 eV at 2° from c, 2.81 along b and 2.52 at 2° from the normal to the bc plane, with a root mean square of 2.87. On their own k-mesh, these sums have 1.01 states per eV and atom at the Fermi level.", "The resistivity times λ is 16.5 × 10⁻¹⁶ Ω m² at 3° from c, 20.4 along b and 25.8 at 3° from the normal to the bc plane, with a harmonic mean of 20.2."]}, "run_times": {"this_property": ["r²SCAN single point with band energies (5 atoms, 288 k-points, bands at 138 k-points): 11 s on 4 vCPUs (AMD EPYC).", "r²SCAN single point with band energies, 6 runs (5 atoms, 288 k-points): from 9 s (bands at 358 k-points) to 29 s (bands at 2,714 k-points) on 16 vCPUs (AMD EPYC), summing to 84 s.", "BoltzTraP2, band interpolation and Boltzmann transport, 4 runs (5 atoms, 6 bands): from 3 s (138 irreducible k-points) to 37 s (2,714 irreducible k-points) on 4 vCPUs (Intel Xeon), summing to 49 s.", "Together these used 26 vCPU-minutes."]}}